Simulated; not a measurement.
{"formula": "Cu2ZnAl", "space_group": "P4/mmm", "property": "relaxed structure and formation energy", "method": {"name": "r²SCAN", "program": "dft", "known_error": "On alloys and other crystals with few anions or none in our tests, it missed measured formation enthalpies by 0.05 eV per atom and volumes by 1.5% on average. Its competing phases and elements may have used any of our builds. Put on one zero, their energies agreed within 0.13 meV per atom in nine of ten, but about one magnetic run in fifty ended in another state."}, "notes": ["The hull is built from a list of measured and predicted phases of these elements, in the same method. Most of those were relaxed by a learned potential and then loosely by DFT, which in a few left the potential's cell as it was.", "In our tests the cohesive energies of 22 transition metals missed by 0.4 eV per atom on average, and a compound carries its elements' errors in proportion.", "The states at the Fermi level are averaged over about 0.1 eV.", "The formation energy is relative to fcc Cu, hcp Zn and fcc Al."], "values": {"formation_energy_eV_per_atom": -0.181, "energy_above_hull_meV_per_atom": 10, "cohesive_energy_eV_per_atom": 3.39, "band_gap_eV": 0.0, "states_at_fermi_level_per_eV_per_atom": 0.18, "unenhanced_sommerfeld_coefficient_mJ_per_K2_per_mol_of_atoms": 0.42, "density_g_per_cm3": 7.21, "volume_Å3_per_atom": 12.64, "magnetic_order": "none", "dimensions_of_bonding": 3, "is_polar": false, "nearest_neighbours_Å": {"Cu–Al": 2.54, "Cu–Zn": 2.54}, "neighbours": {"Cu": "4 Zn at 2.54 Å, 4 Al at 2.54 Å and 6 Cu (4 at 2.92 and 2 at 2.96 Å)", "Zn": "8 Cu at 2.54 Å, 4 Al at 2.92 Å and 2 Zn at 2.96 Å", "Al": "8 Cu at 2.54 Å, 4 Zn at 2.92 Å and 2 Al at 2.96 Å"}, "lowest_mixture_of_other_formulas": [{"formula": "Cu5Zn8", "space_group": "I-43m", "share_of_atoms": 0.406, "formation_energy_eV_per_atom": -0.126, "structure_is_from": "the Materials Project"}, {"formula": "CuAl", "space_group": "C2/m", "share_of_atoms": 0.35, "formation_energy_eV_per_atom": -0.238, "structure_is_from": "the Materials Project"}, {"formula": "Cu9Al4", "space_group": "P-43m", "share_of_atoms": 0.244, "formation_energy_eV_per_atom": -0.23, "structure_is_from": "the Materials Project"}], "energy_above_that_mixture_meV_per_atom": 10}, "structure": {"cell": {"a": 4.135, "c": 2.956}, "sites": [["Cu", "2e", 0, 0.5, 0.5], ["Zn", "1a", 0, 0, 0], ["Al", "1c", 0.5, 0.5, 0]], "relaxed_in": "r²SCAN", "before_relaxation": {"source": "a calculated one from the Alexandria database", "space_group": "Cmmm", "cell": {"a": 5.494, "b": 6.857, "c": 2.799}, "sites": [["Cu", "4e", 0.25, 0.25, 0], ["Zn", "2c", 0.5, 0, 0.5], ["Al", "2d", 0, 0, 0.5]]}}, "notes_on_the_results": {"notes": ["DFT reaches this structure both by itself and after a learned potential has taken the relaxation's first steps. No distortion of lower symmetry was looked for, except any that an order of spins or orbitals brings, so the crystal may be unstable against one.", "The crystal's relaxation began in space group Cmmm with 4 atoms in the primitive cell, and ended within 0.03 Å of the higher symmetry of space group P4/mmm.", "Another structure of this formula, one from the Materials Project in space group Fm-3m, lies 2 meV per atom above the crystal, which counts as a tie, and has nearly the same volume.", "No lower state came from starting with parallel spins."]}, "run_times": {"relaxation_and_ground_state": ["The learned potential PET-MAD, first guess at the structure, which DFT may not use (4 atoms): 10 s on 4 vCPUs (AMD EPYC).", "r²SCAN single point, 5 runs (4 atoms): from 7 s (600 k-points, light settings) to 12 s (600 k-points, spin-polarised, light settings) on 4 vCPUs (Intel Xeon), summing to 47 s.", "r²SCAN relaxation, 5 runs (4 atoms): from 12 s (250 k-points, 8 steps) to 39 s (792 k-points, 18 steps) on 4 vCPUs (Intel Xeon), summing to 2.2 min.", "r²SCAN relaxation (4 atoms, 4,096 k-points, 8 steps): 11 s on 16 vCPUs (Intel Xeon).", "r²SCAN single point with band energies (4 atoms, 900 k-points, bands at 600 k-points): 17 s on 4 vCPUs (Intel Xeon).", "Together these used 17 vCPU-minutes."]}}